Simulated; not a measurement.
{"formula": "K3PaU2As6", "space_group": "C2/m", "property": "Bader charges", "method": {"name": "r²SCAN+rVV10, with Bader's analysis of the density", "program": "our DFT code", "known_error": "In our tests on over 100 crystals, our DFT code's and VASP's mean charges of an element differed by 0.01 e in the median, and by about 0.3 e at most, in perchlorates, where our DFT code's match a calculation with all the electrons."}, "notes": ["A Bader charge is not an oxidation state: in a salt it's usually smaller, and in an alloy it also counts how the atoms share the space.", "Our own script averages the atoms' charges, and gives any maximum of the density on a bond between two like atoms of a non-metal or metalloid to those atoms.", "The values leave out spin–orbit coupling.", "The remaining notes are on the crystal's structure and ground state.", "Few compounds of Pa have been made, so a missing competing phase is likelier than usual.", "A partly filled 5f shell has several states in r²SCAN, and a calculation can end in one that is up to 0.1 eV per atom above the lowest, with another gap and another ranking of the magnetic orders.", "The ground state's moments on uranium are the spins alone, without the orbital moments that spin–orbit coupling brings. The real moments on uranium, and their order, may be quite different, or they may vanish.", "r²SCAN+rVV10 can choose the wrong magnetic order, or give one to a crystal that really has none."], "caution": "The crystal's structure or ground state is in some doubt; see the notes after the results.", "values": {"mean_charges_e": {"K": 0.77, "Pa": 1.9, "U": 1.75, "As": -1.29}, "mean_basin_volumes_Å3": {"K": 22.3, "Pa": 22.0, "U": 21.7, "As": 36.6}}, "structure": {"cell": {"a": 7.357, "b": 12.743, "c": 7.897, "beta": 108.09}, "sites": [["K", "2a", 0, 0, 0], ["K", "4g", 0, 0.3334, 0], ["Pa", "2d", 0, 0.5, 0.5], ["U", "4h", 0, 0.1666, 0.5], ["As", "4i", 0.2283, 0, 0.6896], ["As", "8j", 0.2306, 0.3325, 0.6895]], "relaxed_in": "r²SCAN+rVV10", "starting_structure": "a calculated one from the Alexandria database"}, "ground_state": {"method": "r²SCAN+rVV10", "program": "our DFT code", "energy_above_hull_meV_per_atom": 26, "magnetic_order": "antiferromagnetic"}, "notes_on_the_results": {"notes": ["The remaining notes are on the crystal's structure and ground state.", "At its size, the gap in r²SCAN+rVV10 is typically 20 to 40% too narrow, by our tests, and can be under half the real one."]}, "run_times": {"this_property": ["Our DFT code, r²SCAN+rVV10 single point with Bader charges (12 atoms, 108 k-points, spin-polarised): 2.1 min on 16 vCPUs (Intel Xeon)."]}}